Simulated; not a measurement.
{"formula": "La2MgAlN", "space_group": "P4/mmm", "property": "plasma frequency and Fermi velocity", "method": {"name": "r²SCAN", "program": "The DFT code and BoltzTraP2 26.3.1", "known_error": "In our tests on 28 metals, its plasma frequencies missed the measured ones by 13% in the median and were mostly too high, most of all in the magnets Fe and FeSn, at 1.7 and 2.6 times the measured."}, "notes": ["BoltzTraP2 interpolated the bands from 180 irreducible k-points. The sums over the Fermi surface are at 300 K, without spin–orbit coupling. The plasma frequency is Drude's, unscreened. All electrons are taken to have one mean free path λ, which isn't calculated. Correlations that make electrons heavier are left out."], "structure": {"cell": {"a": 5.149, "c": 4.388}, "sites": [["La", "2e", 0, 0.5, 0.5], ["Mg", "1a", 0, 0, 0], ["Al", "1c", 0.5, 0.5, 0], ["N", "1b", 0, 0, 0.5]], "relaxed_in": "r²SCAN", "starting_structure": "a calculated one from the Alexandria database"}, "values": {"plasma_frequency_eV": 2.25, "rms_fermi_velocity_1e5_m_per_s": 4.2, "resistivity_times_mean_free_path_1e-16_ohm_m2": 42.6, "lowest_plasma_frequency_eV": 2.12, "highest_plasma_frequency_eV": 2.48, "resistivity_times_mean_free_path_along_best_axis_1e-16_ohm_m2": 37.2, "resistivity_times_mean_free_path_along_worst_axis_1e-16_ohm_m2": 46.0}, "ground_state": {"method": "r²SCAN", "program": "dft", "energy_above_hull_meV_per_atom": 92, "magnetic_order": "none"}, "notes_on_the_results": {"notes": ["The plasma frequency is 2.12 eV in the ab plane and 2.48 along c, with a root mean square of 2.25. On their own k-mesh, these sums have 0.26 states per eV and atom at the Fermi level.", "The resistivity times λ is 46.0 × 10⁻¹⁶ Ω m² in the ab plane and 37.2 along c, with a harmonic mean of 42.6."]}, "run_times": {"this_property": ["r²SCAN single point with band energies, 3 runs (5 atoms, 384 k-points): from 7 s (bands at 180 k-points) to 28 s (bands at 320 k-points) on 4 vCPUs, summing to 46 s.", "BoltzTraP2, band interpolation and Boltzmann transport, 2 runs (5 atoms, 5 bands): 4 s (80 irreducible k-points) and 5 s (180 irreducible k-points) on 4 vCPUs (AMD EPYC).", "Together these used 3.7 vCPU-minutes."]}}